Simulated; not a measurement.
{"material": "amorphous Hf₈₃Y₁₂Si₅ oxide", "family": "amorphous high-κ oxides", "design": {"base": "Hf", "second": "Y", "second_percent": 12, "third": "Si", "third_percent": 5, "fourth": null, "fourth_percent": 0, "nitrogen": 0}, "nominal_atomic_percent": {"Hf": 28.23, "O": 65.99, "Si": 1.7, "Y": 4.08}, "method": "The learned potential PET-MAD-S 1.6 cooled 6 melts of about 100 atoms (starting temperature 4300 to 4500 K) at 94 to 99 K/ps, with its pressure corrected to DFT's, to 45% of their starting temperature, and then to 300 K in a few ps. r²SCAN+rVV10 then relaxed each glass's atoms and volume at 0 K. Springs kept the hot anions from pairing. So fast a quench leaves more disorder than a real glass has, and the composition may really crystallise or unmix. VASP then calculated the cells in r²SCAN+rVV10 at one k-point, without spin. A cell counts as relaxed if no force is over 0.15 eV/Å. A learned potential proposes how the ions follow a strain or a field, and directions in which it slides are pinned. That can leave one cell's modulus a fifth too high. The moduli are Voigt's averages, an upper bound. Neighbours are counted within 1.32 times the cation's usual distance to its three nearest anions, and their means are over the cations. The mean bond length averages each kind of bond's median. The formation energy is from the elements' crystals and molecules, whose runs had their own cutoff and k-meshes, with no correction. The electrons' responses are plain r²SCAN's. The spectrum is of independent electrons on a finer mesh, with the empty bands raised by HSE06's shift. Tauc's line is fitted where α is 30,000 to 200,000 per cm, and no gap is given where it ends well below the cells' lowest transitions. The index is at 633 nm, from ε∞ in a finite field, with that spectrum's dispersion.", "check_against_measurements": {"summary": "Against measurements on dense films and bulk glasses of oxides and oxynitrides, this method's mean error, and its root-mean-square error in a change, were: density 1% low and 5% (45 cases); Young's modulus 18% low and 21% (29 cases); index 1% high and 3% (34 cases); dielectric constant κ 3% low and 37% (76 cases); Tauc gap 13% low and 23% (31 cases, and 1 with no value). Over amorphous materials of all sorts, they were 1% high and 2% for 50 bond lengths, and 1% high and 13% for 53 coordination numbers. No formation energy or thermal conductivity was compared.", "properties": {"density": {"bar": "met", "least_change_taken_as_resolved": "12%"}, "Young's modulus": {"bar": "missed, with an error in a change of 21% (23% among films), against a bar of 11% and 64% for predicting no change", "least_change_taken_as_resolved": "26%"}, "refractive index": {"bar": "missed, with an error in a change of 4.1% among films, against a bar of 3.5% and 19% for predicting no change", "least_change_taken_as_resolved": "7%"}, "dielectric constant κ": {"bar": "missed, with an error in a change of 37% (45% among films), against a bar of 15% and 90% for predicting no change", "least_change_taken_as_resolved": "57%"}, "Tauc gap": {"bar": "missed, with an error in a change of 23%, against a bar of 9% and 39% for predicting no change", "least_change_taken_as_resolved": "26%"}, "mean bond length": {"bar": "missed, with an error in a change of 2.7% among films, against a bar of 2% and 22% for predicting no change", "least_change_taken_as_resolved": "4%"}, "mean coordination number": {"bar": "missed, with an error in a change of 13% (15% among films), against a bar of 10% and 69% for predicting no change", "least_change_taken_as_resolved": "17%"}}}, "density_g_per_cm3": {"mean": 8.61, "standard_error": 0.058, "cells": 6}, "youngs_modulus_gpa": {"mean": 143.348, "standard_error": 7.274, "cells": 5}, "refractive_index": {"mean": 2.057, "standard_error": 0.008, "cells": 4}, "static_dielectric_constant": {"mean": 18.501, "standard_error": 0.432, "cells": 4}, "tauc_gap_ev": {"mean": 5.519, "standard_error": 0.04, "cells": 4}, "mean_coordination": {"mean": 6.284, "standard_error": 0.042, "cells": 6}, "mean_bond_length_angstrom": {"mean": 2.113, "standard_error": 0.003, "cells": 6}, "formation_energy_ev_per_atom": {"mean": -3.706, "standard_error": 0.009, "cells": 6}, "reuss_lower_bound_on_youngs_modulus_gpa": 127.162, "neighbours": {"Hf": {"O": {"number": 6.349, "median_distance_angstrom": 2.102}}, "O": {"Hf": {"number": 2.71, "median_distance_angstrom": 2.102}, "Si": {"number": 0.111, "median_distance_angstrom": 1.629}, "Y": {"number": 0.417, "median_distance_angstrom": 2.314}}, "Si": {"O": {"number": 4.0, "median_distance_angstrom": 1.629}}, "Y": {"O": {"number": 6.875, "median_distance_angstrom": 2.314}}}, "spectrum": {"note": "Near and below the gap it includes the defect states that so fast a quench leaves.", "photon_energy_ev": [4.5, 5.0, 5.5, 6.0, 6.5, 7.0, 7.5, 8.0, 8.5], "epsilon_2": [0.0, 0.0, 0.028, 0.328, 1.168, 2.585, 3.949, 4.927, 5.181]}, "notes_on_the_results": {"remarks": ["Cell 6 gave no elastic constants. They came out unstable, which this method's noise can cause.", "HSE06's highest filled and lowest empty levels at Γ, which may be a defect's, lie 5.32, 5.43, 5.50, 5.45 eV apart in the cells. It puts the six levels on each side of the gap 1.11 eV further apart, on average, than r²SCAN does.", "Tauc's line is fitted to the cells' mean r²SCAN spectrum of independent electrons, raised by that much, where α is 30,000 to 200,000 cm⁻¹. α first reaches 10,000 cm⁻¹ at 5.70 eV and 100,000 cm⁻¹ at 6.40 eV.", "The cells' own indices are 2.066, 2.073, 2.049, 2.038, and those cells' mean density is 8.675 g/cm³."]}, "run_times": ["melt and quench on the learned potential PET-MAD-S 1.6 (with VASP's single points, to correct its pressure), 6 runs (100 atoms): 3,410 to 7,679 s each on 4 vCPUs (AMD EPYC, Intel Xeon).", "r²SCAN+rVV10 relaxation in VASP, 6 runs (100 atoms): 281 to 565 s each on 16 vCPUs (AMD EPYC, Intel Xeon).", "r²SCAN response to a field in VASP, 4 runs (100 atoms): 904 to 2,010 s each on 16 vCPUs (AMD EPYC, Intel Xeon).", "r²SCAN+rVV10 force constants in VASP, 4 runs (100 atoms): 610 to 1,058 s each on 16 vCPUs (AMD EPYC).", "r²SCAN+rVV10 elastic constants in VASP, 5 runs (100 atoms): 886 to 1,366 s each on 16 vCPUs (AMD EPYC).", "HSE06 levels in VASP, 4 runs (100 atoms): 315 to 647 s each on 16 vCPUs (AMD EPYC).", "r²SCAN optical spectrum in VASP, 4 runs (100 atoms): 577 to 951 s each on 16 vCPUs (AMD EPYC, Intel Xeon).", "r²SCAN+rVV10 elastic constants in VASP, with no result: 1,211 s on 16 vCPUs (AMD EPYC)."]}